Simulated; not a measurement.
{"formula": "SrYF5", "space_group": "P4/mmm", "property": "band gap", "method": {"name": "HSE06, without phonons or spin–orbit coupling, but for the values that name the coupling", "program": "dft"}, "caution": "The crystal's structure or ground state is in some doubt; see the notes after the results.", "values": {"band_gap_eV": 8.58, "gap_type": "direct", "valence_top_at": "Γ", "conduction_bottom_at": "Γ", "least_direct_gap_eV": 8.58, "band_gap_with_spin_orbit_eV": 8.58}, "structure": {"cell": {"a": 3.796, "c": 6.307}, "sites": [["Sr", "1a", 0, 0, 0], ["Y", "1d", 0.5, 0.5, 0.5], ["F", "1c", 0.5, 0.5, 0], ["F", "4i", 0, 0.5, 0.3025]], "relaxed_in": "r²SCAN", "starting_structure": "a calculated one from the Alexandria database"}, "ground_state": {"method": "r²SCAN", "program": "dft", "energy_above_hull_meV_per_atom": 59, "band_gap_eV": 7.09, "magnetic_order": "none"}, "notes_on_the_results": {"notes": ["The valence bands are as high at X, to within 0.01 eV.", "Spin–orbit coupling doesn't change the gap in r²SCAN on this structure, and so is taken not to change HSE06's.", "The remaining notes are on the crystal's structure and ground state.", "Another structure of this formula, one built by analogy with a form of BaYF₅, in space group C2/c, lies 43 meV per atom below the crystal."], "on_the_method": {"known_error": "In our tests on 19 halides to which it gave over 6 eV, HSE06 was 2 eV narrower than the measured gap on average."}}, "run_times": {"this_property": ["HSE06 single point with band energies (7 atoms, 75 k-points, bands at 6 k-points): 7 s on 16 vCPUs (AMD EPYC).", "r²SCAN+SOC single point with band energies (7 atoms, 100 k-points, with a search for the band edges over many further k-points): 4 s on 16 vCPUs (AMD EPYC).", "Together these used 2.9 vCPU-minutes.", "Of these, the runs added for a study of the band edges with spin–orbit coupling (methods run: r²SCAN+SOC) used 64 vCPU-seconds.", "A calculation may also rest on runs that weren't added for it."]}}